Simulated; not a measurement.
{"formula": "Ca4Pt3Au", "space_group": "P4/mmm", "property": "plasma frequency and Fermi velocity", "method": {"name": "r²SCAN", "program": "The DFT code and BoltzTraP2 26.3.1", "known_error": "In our tests on 28 metals, its plasma frequencies missed the measured ones by 13% in the median and were mostly too high, most of all in the magnets Fe and FeSn, at 1.7 and 2.6 times the measured."}, "notes": ["BoltzTraP2 interpolated the bands from 126 irreducible k-points. The sums over the Fermi surface are at 300 K, without spin–orbit coupling. The plasma frequency is Drude's, unscreened. All electrons are taken to have one mean free path λ, which isn't calculated. Correlations that make electrons heavier are left out."], "structure": {"cell": {"a": 4.955, "c": 7.005}, "sites": [["Ca", "4i", 0, 0.5, 0.2422], ["Pt", "1a", 0, 0, 0], ["Pt", "1b", 0, 0, 0.5], ["Pt", "1c", 0.5, 0.5, 0], ["Au", "1d", 0.5, 0.5, 0.5]], "relaxed_in": "r²SCAN", "starting_structure": "a calculated one from the Alexandria database"}, "values": {"plasma_frequency_eV": 4.7, "rms_fermi_velocity_1e5_m_per_s": 9.53, "resistivity_times_mean_free_path_1e-16_ohm_m2": 22.0, "lowest_plasma_frequency_eV": 4.66, "highest_plasma_frequency_eV": 4.72, "resistivity_times_mean_free_path_along_best_axis_1e-16_ohm_m2": 21.8, "resistivity_times_mean_free_path_along_worst_axis_1e-16_ohm_m2": 22.2}, "ground_state": {"method": "r²SCAN", "program": "dft", "energy_above_hull_meV_per_atom": 33, "magnetic_order": "none"}, "notes_on_the_results": {"notes": ["The plasma frequency is 4.72 eV in the ab plane and 4.66 along c, with a root mean square of 4.70. On their own k-mesh, these sums have 0.20 states per eV and atom at the Fermi level.", "The resistivity times λ is 22.2 × 10⁻¹⁶ Ω m² in the ab plane and 21.8 along c, with a harmonic mean of 22.0."]}, "run_times": {"this_property": ["r²SCAN single point with band energies, 2 runs (8 atoms, 256 k-points): 20 s (bands at 126 k-points) and 22 s (bands at 60 k-points) on 4 vCPUs (AMD EPYC).", "r²SCAN single point with band energies (8 atoms, 256 k-points, bands at 320 k-points): 14 s on 16 vCPUs (AMD EPYC).", "BoltzTraP2, band interpolation and Boltzmann transport, 2 runs (8 atoms, 5 bands): 9 s (60 irreducible k-points) and 9 s (126 irreducible k-points) on 4 vCPUs (AMD EPYC).", "Together these used 7.7 vCPU-minutes."]}}